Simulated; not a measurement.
{"formula": "Na3BaSr2Bi3", "space_group": "Amm2", "property": "refractive index and optical absorption", "method": {"name": "r²SCAN+rVV10 by independent particles, moved to HSE06's gap, without excitons, local fields, phonons or spin–orbit coupling", "program": "dft", "known_error": "In our test on PbTe, whose gap spin–orbit coupling nearly closes, this method falsely made it a solar cell of 28% efficiency."}, "notes": ["If p, d or f levels of Bi form a band edge, spin–orbit coupling mixes them, which can shrink the spread between polarisations.", "The onsets share the error of HSE06's gap. In our tests on 56 compounds of Tl, Pb or Bi, HSE06 without spin–orbit coupling missed the measured gap by 0.5 eV on average, and was usually too wide.", "The remaining notes are on the crystal's structure and ground state.", "The ground state's two gaps alone don't show whether spin–orbit coupling has inverted the bands.", "Without spin–orbit coupling, the gap in r²SCAN+rVV10 of a compound of Pb, Bi or Po can be far wider than the real one, as it is in PbTe and Bi₂Te₃.", "With spin–orbit coupling a gap in r²SCAN+rVV10 is usually too narrow, unless the bands are inverted, so it needn't be nearer the real one than the gap without."], "caution": "Some of these results are doubtful; see the notes after them.", "values": {"refractive_index_at_long_wavelengths": 3.17, "electronic_permittivity": 10.0, "refractive_index_at_589_nm": 4.25, "refractive_index_at_589_nm_by_polarisation": {"along a": 3.37, "along b": 4.44, "along c": 4.82}, "birefringence_at_long_wavelengths": 0.012, "birefringence_at_589_nm": 1.445, "abbe_number": null, "onset_of_direct_absorption_at_1_per_μm_eV": 1.07, "onset_above_band_gap_eV": 0.18, "onset_of_direct_absorption_at_10_per_μm_eV": 1.82, "direct_absorption_at_589_nm_per_μm": 21, "efficiency_of_an_ideal_solar_cell_0.5_μm_thick_by_direct_absorption_percent": 25.6}, "structure": {"cell": {"a": 4.996, "b": 14.738, "c": 8.337}, "sites": [["Na", "2a", 0, 0, 0], ["Na", "4d", 0, 0.1205, 0.3601], ["Ba", "2b", 0.5, 0, 0.6648], ["Sr", "4e", 0.5, 0.2086, 0.0348], ["Bi", "2b", 0.5, 0, 0.2338], ["Bi", "4d", 0, 0.1712, 0.7437]], "relaxed_in": "r²SCAN+rVV10", "starting_structure": "a calculated one from the Open Quantum Materials Database"}, "ground_state": {"method": "r²SCAN+rVV10", "program": "dft", "energy_above_hull_meV_per_atom": 1, "magnetic_order": "none"}, "notes_on_the_results": {"notes": ["Spin–orbit coupling takes much of HSE06's gap, so this spectrum, which lacks it, may be far from the real one.", "Every transition is moved down by 0.02 eV, which makes the least direct gap 0.89 eV, as in HSE06. That is also its band gap.", "The transition across r²SCAN+rVV10's least direct gap, at Γ, is allowed: its Kane energy 2|p|²/m is 3.18 eV, as a mean over polarisations (9.6 along a, 0.00 along b and 0.00 along c). Another strong transition lies only 0.11 eV higher, and isn't counted.", "Some polarisation reaches 1 per μm at 0.96 eV, and at 1.13 eV all of them do, a spread of 0.17 eV. By axis, it is first reached at 0.96 eV along a, 1.13 eV along b and 1.07 eV along c.", "Up to 8 eV, the mean ε₂, smoothed by 0.1 eV, has a peak of 18 at 2.8 eV.", "Light of 589 nm lies above the direct gap, so the index there is the real part of a complex one, which we haven't tested and which can change fast with the wavelength. The mean index doesn't rise from 656 nm to 486, where it is 4.01 and 3.92, so it has no Abbe number.", "Sunlight (AM1.5G) offers 52.1 mA/cm² above the band gap of 0.89 eV, of which a film 500 nm thick on a mirror, with no reflection at its front, absorbs 46.1. With only the radiative loss of a perfect absorber with that gap, a film's efficiency would be 25.6%.", "Spin–orbit coupling, which is left out, narrows the least direct gap by 0.51 eV, and may move the onsets by as much. A solar cell's efficiency could be far from this one.", "Spin–orbit coupling may invert these bands, which would make this spectrum's edge false."]}, "run_times": {"this_property": ["HSE06 single point with band energies (9 atoms, 48 k-points, bands at 2 k-points): 16 s on 16 vCPUs (AMD EPYC).", "r²SCAN+rVV10 single point with independent-particle optics (9 atoms, 120 k-points, 60-point k-mesh for the optics, 119 bands, k·p interpolation between the k-points): 2.0 min on 4 vCPUs (Intel Xeon).", "r²SCAN+rVV10 single point with independent-particle optics (9 atoms, 120 k-points, 1 k-point for the optics, 31 empty bands): 74 s on 4 vCPUs (Intel Xeon).", "Together these used 17 vCPU-minutes."]}}